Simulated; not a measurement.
{"formula": "Cr2Pd9Sn", "space_group": "P4/mmm", "property": "Mössbauer parameters", "of": {"nucleus": "119Sn"}, "method": {"name": "r²SCAN", "program": "dft", "known_error": "In our tests its isomer shifts missed 27 measured ones by 0.12 mm/s on average, and its splittings were typically a quarter off, and too large for tin(II)."}, "notes": ["The parameters are for atoms at rest. Velocities are for the γ ray of 23.87 keV. The splitting has the sign of eQVzz, for the excited level's tabulated quadrupole moment Q of −132 mb (Stone, IAEA, INDC(NDS)-0833, 2021).", "The hyperfine field rests on the calculated magnetic order, leaves out its orbital and dipolar parts, and isn't given as a value. At Sb in Pd₂MnSb it was 15% too large (Phys. Rev. C 13, OSTI 7362589).", "The isomer shift is against CaSnO₃ or SnO₂, from the density at the nucleus by a straight line that is fitted to the measured shifts of 27 sites. How well it ranks similar crystals hasn't been tested.", "Spin–orbit coupling is left out, which can move the gradients at and beside Sn. In our tests it moved some heavy elements' by next to nothing, and Bi's in Bi₂Se₃ by over half.", "The gradients are those of the magnetic state, whose order, uneven filling of the orbitals or slight distortion can give a site a gradient or an asymmetry that the structure's symmetry forbids.", "The remaining notes are on the crystal's structure and ground state.", "r²SCAN puts the magnetic metals Cr, Fe and Co too low in energy beside many of their compounds, so one that has been made can seem unstable, most of all where that element is among its competing phases.", "r²SCAN can give a metal moments that are too large, or that the real one lacks, and can choose the wrong order."], "values": {"sites": {"Sn": {"isomer_shift_mm_per_s": 1.64, "quadrupole_splitting_mm_per_s": 0.06, "Vzz_1e21_V_per_m2": -0.77, "asymmetry": 0, "Vzz_axis": "along c", "contact_hyperfine_field_T": null}}}, "structure": {"cell": {"a": 3.943, "c": 11.706}, "sites": [["Cr", "2g", 0, 0, 0.3385], ["Pd", "1c", 0.5, 0.5, 0], ["Pd", "2e", 0, 0.5, 0.5], ["Pd", "2h", 0.5, 0.5, 0.3364], ["Pd", "4i", 0, 0.5, 0.1723], ["Sn", "1a", 0, 0, 0]], "relaxed_in": "r²SCAN", "starting_structure": "a calculated one from the Alexandria database"}, "ground_state": {"method": "r²SCAN", "program": "dft", "energy_above_hull_meV_per_atom": 11, "magnetic_order": "antiferromagnetic"}, "notes_on_the_results": {"notes": ["At Sn the calculation gives a contact hyperfine field of size 36.0 T.", "By Löwdin's projections, Sn's valence shell holds 1.40 s and 2.51 p electrons, of which the p orbital along the axis of Vzz holds 0.86 electrons, and the two across it 0.83 each on average. These counts move charge from anions to cations, so they compare only between sites with like neighbours, and to about 0.03 electron. In our tests an imbalance of under 0.2 electron followed the gradient poorly. In a few test crystals an s electron was worth about +3.6 mm/s of shift, and a p electron −0.4."]}, "run_times": {"this_property": ["r²SCAN single point with electric field gradients, 2 runs (24 atoms, spin-polarised): 84 s (243 k-points) and 1.8 min (512 k-points) on 16 vCPUs.", "r²SCAN single point (24 atoms, 243 k-points, spin-polarised): 67 s on 16 vCPUs (AMD EPYC).", "Together these used 70 vCPU-minutes."]}}